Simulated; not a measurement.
{"formula": "CsBiCdCl6", "space_group": "P312", "property": "refractive index and optical absorption", "method": {"name": "r²SCAN+rVV10 by independent particles, moved to HSE06's gap, without excitons, local fields, phonons or spin–orbit coupling", "program": "dft", "known_error": "In our tests on 54 crystals with direct gaps over 1.2 eV, it missed the refractive index measured below the gap by 3% on average, while Abbe numbers were about a quarter too high, and absorption near the edge was often only half the measured."}, "notes": ["The onsets share the error of HSE06's gap. In our tests on 56 compounds of Tl, Pb or Bi, HSE06 without spin–orbit coupling missed the measured gap by 0.5 eV on average, and was usually too wide.", "Coordinates of k are in the reciprocal axes of the conventional cell.", "The remaining notes are on the crystal's structure and ground state.", "Without spin–orbit coupling, the gap in r²SCAN+rVV10 of a compound of Pb, Bi or Po can be far wider than the real one, as it is in PbTe and Bi₂Te₃.", "With spin–orbit coupling a gap in r²SCAN+rVV10 is usually too narrow, so it needn't be nearer the real one than the gap without."], "caution": "Some of these results are doubtful; see the notes after them.", "values": {"refractive_index_at_long_wavelengths": 1.78, "electronic_permittivity": 3.18, "refractive_index_at_589_nm": 1.83, "refractive_index_at_589_nm_by_polarisation": {"across c": 1.83, "along c": 1.81}, "birefringence_at_long_wavelengths": 0.017, "birefringence_at_589_nm": 0.02, "abbe_number": 24, "onset_of_direct_absorption_at_1_per_μm_eV": 5.11, "onset_above_band_gap_eV": 0.05, "onset_of_direct_absorption_at_10_per_μm_eV": 5.18, "direct_absorption_at_589_nm_per_μm": 0, "efficiency_of_an_ideal_solar_cell_0.5_μm_thick_by_direct_absorption_percent": 0.0}, "structure": {"cell": {"a": 6.95, "c": 7.555}, "sites": [["Cs", "1a", 0, 0, 0], ["Bi", "1d", "1/3", "2/3", 0.5], ["Cd", "1f", "2/3", "1/3", 0.5], ["Cl", "6l", 0.3797, 0.0094, 0.7046]], "relaxed_in": "r²SCAN+rVV10", "starting_structure": "a calculated one from the Alexandria database"}, "ground_state": {"method": "r²SCAN+rVV10", "program": "dft", "energy_above_hull_meV_per_atom": 36, "magnetic_order": "none"}, "notes_on_the_results": {"notes": ["Every transition is moved up by 0.58 eV, which makes the least direct gap 5.11 eV, as in HSE06. The band gap in HSE06 is 5.06 eV, and without phonons nothing is absorbed between the two.", "The transition across r²SCAN+rVV10's least direct gap, at a point near k = (0.33, 0.33, 0.25), is allowed: its Kane energy 2|p|²/m is 1.43 eV, as a mean over polarisations (2.1 across c and 0.00 along c).", "The polarisations' onsets lie close together: their spread, from where one reaches 1 per μm to where all do, is 0.01 eV.", "Up to 12 eV, the mean ε₂, smoothed by 0.1 eV, has peaks of 6.1 at 5.5 eV, 6.7 at 6.7 eV, 2.0 at 7.6 eV and 3.1 at 11.5 eV.", "Spin–orbit coupling, which is left out, narrows the least direct gap by 1.22 eV, and may move the onsets by as much."]}, "run_times": {"this_property": ["HSE06 single point with band energies (9 atoms, 3×3×3 k-mesh, bands at 5 k-points): 45 s on 16 vCPUs (Intel Xeon).", "r²SCAN+rVV10 single point with independent-particle optics (9 atoms, 4×4×4 k-mesh, 98 bands, k·p interpolation between the k-points): 62 s on 4 vCPUs (Intel Xeon).", "r²SCAN+rVV10 single point with independent-particle optics (9 atoms, 4×4×4 k-mesh, 1 k-point for the optics, 30 empty bands): 44 s on 4 vCPUs (Intel Xeon).", "Together these used 19 vCPU-minutes."]}}